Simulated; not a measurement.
{"formula": "Mg3TiAu12", "space_group": "P4/mmm", "property": "relaxed structure and formation energy", "method": {"name": "r²SCAN", "program": "our DFT code", "known_error": "On alloys and other crystals with few anions or none in our tests, it missed measured formation enthalpies by 0.05 eV per atom and volumes by 1.5% on average. Its competing phases and elements may have used any of our builds. Put on one zero, their energies agreed within 0.13 meV per atom in nine of ten, but about one magnetic run in fifty ended in another state."}, "notes": ["A learned potential took the relaxation's first steps, and DFT finished it. No distortion of lower symmetry was looked for, except any that an order of spins or orbitals brings, so the crystal may be unstable against one.", "The values with spin–orbit coupling rest on a further run, with no atom moved and the spins started along c. All the others leave it out. In our tests on six compounds, our DFT code and VASP differed by 0.01 eV per atom on average in the coupling's effect on the formation energy.", "The hull is built from a list of measured and predicted phases of these elements, in the same method. Most of those were relaxed by a learned potential and then loosely by DFT, which in a few left the potential's cell as it was.", "In our tests the cohesive energies of 22 transition metals missed by 0.4 eV per atom on average, and a compound carries its elements' errors in proportion.", "The states at the Fermi level are averaged over about 0.1 eV.", "A label such as Mg1 counts that element's sites, in the structure's order.", "The formation energy is relative to hcp Mg, ω-Ti (lower in r²SCAN than its usual form) and fcc Au.", "Our list of phases has no other structure of this formula, so none was compared.", "r²SCAN can give a metal moments that are too large, or that the real one lacks, and can choose the wrong order."], "structure": {"cell": {"a": 4.118, "c": 16.371}, "sites": [["Mg", "1a", 0, 0, 0], ["Mg", "2g", 0, 0, 0.2496], ["Ti", "1b", 0, 0, 0.5], ["Au", "1c", 0.5, 0.5, 0], ["Au", "1d", 0.5, 0.5, 0.5], ["Au", "2h", 0.5, 0.5, 0.251], ["Au", "4i", 0, 0.5, 0.125], ["Au", "4i", 0, 0.5, 0.3766]], "relaxed_in": "r²SCAN", "before_relaxation": {"source": "a calculated one from the Alexandria database", "space_group": "P4/mmm", "cell": {"a": 4.173, "c": 16.386}, "sites": [["Mg", "1a", 0, 0, 0], ["Mg", "2g", 0, 0, 0.2502], ["Ti", "1b", 0, 0, 0.5], ["Au", "1c", 0.5, 0.5, 0], ["Au", "1d", 0.5, 0.5, 0.5], ["Au", "2h", 0.5, 0.5, 0.2518], ["Au", "4i", 0, 0.5, 0.1257], ["Au", "4i", 0, 0.5, 0.3777]]}}, "values": {"formation_energy_eV_per_atom": -0.332, "energy_above_hull_meV_per_atom": 70, "cohesive_energy_eV_per_atom": 3.51, "band_gap_eV": 0.0, "states_at_fermi_level_per_eV_per_atom": 0.45, "unenhanced_sommerfeld_coefficient_mJ_per_K2_per_mol_of_atoms": 1.06, "density_g_per_cm3": 14.86, "volume_Å3_per_atom": 17.35, "magnetic_order": "antiferromagnetic", "kind_of_order_is_decided_in_this_method": true, "net_moment_μB_per_formula_unit": 0.0, "formation_energy_with_spin_orbit_eV_per_atom": -0.344, "band_gap_with_spin_orbit_eV": 0.0, "states_at_fermi_level_with_spin_orbit_per_eV_per_atom": 0.46, "dimensions_of_bonding": 3, "is_polar": false, "nearest_neighbours_Å": {"Au–Au": 2.88, "Ti–Au": 2.88, "Mg–Au": 2.9}, "neighbours": {"Mg1 and Mg2": "12 Au at 2.90 to 2.93 Å [cuboctahedron]", "Ti": "12 Au (8 at 2.88 and 4 at 2.91 Å) [cuboctahedron]", "Au1, Au3 and Au4": "8 Au at 2.90 to 2.91 Å and 4 Mg at 2.90 to 2.91 Å [cuboctahedron]", "Au2": "8 Au at 2.88 Å and 4 Ti at 2.91 Å [cuboctahedron]", "Au5": "2 Ti at 2.88 Å, 8 Au (2 at 2.88 and 6 at 2.91 Å) and 2 Mg at 2.93 Å [cuboctahedron]"}, "lowest_mixture_of_other_formulas": [{"formula": "Mg3Au10", "space_group": "P6_3/m", "share_of_atoms": 0.812, "formation_energy_eV_per_atom": -0.382, "structure_is_by_analogy": true}, {"formula": "TiAu2", "space_group": "Cmcm", "share_of_atoms": 0.188, "formation_energy_eV_per_atom": -0.489, "structure_is_from": "our own calculations"}], "energy_above_that_mixture_meV_per_atom": 70}, "run_times": {"relaxation_and_ground_state": ["The learned potential PET-MAD, first guess at the structure, which DFT may not use (16 atoms): 16 s on 4 vCPUs (AMD EPYC).", "Our DFT code, r²SCAN single point, 3 runs (16 atoms): from 21 s (144 k-points, light settings) to 37 s (144 k-points, spin-polarised, light settings) on 4 vCPUs (Intel Xeon), summing to 91 s.", "Our DFT code, r²SCAN single point, 7 runs (spin-polarised): from 27 s (32 atoms, 72 k-points, light settings) to 2.4 min (32 atoms, 384 k-points) on 16 vCPUs (Intel Xeon), summing to 8.0 min.", "Our DFT code, r²SCAN relaxation, 3 runs (spin-polarised): from 73 s (16 atoms, 243 k-points, 6 steps) to 4.2 min (32 atoms, 384 k-points, 5 steps) on 16 vCPUs (Intel Xeon), summing to 6.8 min.", "Our DFT code, r²SCAN single point (32 atoms, 384 k-points, spin-polarised): 24 min on 32 vCPUs (Intel Xeon).", "Our DFT code, r²SCAN relaxation (32 atoms, 384 k-points, spin-polarised, 5 steps): 55 min on 32 vCPUs (Intel Xeon).", "Our DFT code, r²SCAN single point with band energies (32 atoms, 384 k-points, bands at 63 k-points, spin-polarised): 4.5 min on 16 vCPUs (Intel Xeon).", "Our DFT code, r²SCAN single point with density of states (32 atoms, 36 k-points, 288-point k-mesh for the density of states, spin-polarised): 71 s on 16 vCPUs (Intel Xeon).", "Our DFT code, r²SCAN+SOC single point with density of states (32 atoms, 36 k-points, 288-point k-mesh for the density of states): 4.2 min on 16 vCPUs (Intel Xeon).", "Together these used 49 vCPU-hours."]}}